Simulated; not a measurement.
{"formula": "ScCo2Al10", "space_group": "Cmcm", "property": "electric field gradients and quadrupole couplings", "method": {"name": "r²SCAN", "program": "dft", "known_error": "In our tests on 74 crystals, 83 quadrupole couplings of various elements lay typically 10% from the measured ones, and within 25% four times in five, though small ones can be far off."}, "notes": ["The gradients are for atoms at rest. Vzz is the tensor's principal value of largest size. A coupling is the size of eQVzz/h, for the isotope's tabulated quadrupole moment Q (Stone, IAEA, INDC(NDS)-0833, 2021). A site's number counts its element's sites in the structure's order.", "The remaining notes are on the crystal's structure and ground state.", "r²SCAN puts the magnetic metals Cr, Fe and Co too low in energy beside many of their compounds, so one that has been made can seem unstable, most of all where that element is among its competing phases."], "caution": "Some of these results are doubtful; see the notes after them.", "values": {"sites": {"Sc": {"Vzz_1e21_V_per_m2": 1.25, "asymmetry": 0.58, "isotope": "45Sc", "quadrupole_coupling_size_MHz": 6.67, "highest_NQR_line_MHz": 1.38}, "Co": {"Vzz_1e21_V_per_m2": 0.83, "asymmetry": 0.59, "isotope": "59Co", "quadrupole_coupling_size_MHz": 8.44, "highest_NQR_line_MHz": 1.74}, "Al1": {"Vzz_1e21_V_per_m2": -2.65, "asymmetry": 0.17, "Vzz_axis": "along b (towards a neighbouring Co)", "isotope": "27Al", "quadrupole_coupling_size_MHz": 9.38, "highest_NQR_line_MHz": 2.8}, "Al2": {"Vzz_1e21_V_per_m2": 1.92, "asymmetry": 0.12, "Vzz_axis": "at 85° to its shortest bond (to Co)", "isotope": "27Al", "quadrupole_coupling_size_MHz": 6.8, "highest_NQR_line_MHz": 2.03}, "Al3": {"Vzz_1e21_V_per_m2": 2.36, "asymmetry": 0.15, "Vzz_axis": "at 73° to its shortest bond (to Co)", "isotope": "27Al", "quadrupole_coupling_size_MHz": 8.35, "highest_NQR_line_MHz": 2.49}, "Al4": {"Vzz_1e21_V_per_m2": -0.68, "asymmetry": 0.6, "Vzz_axis": "at 52° to its shortest bond (to Al)", "isotope": "27Al", "quadrupole_coupling_size_MHz": 2.42, "highest_NQR_line_MHz": 0.683}, "Al5": {"Vzz_1e21_V_per_m2": 2.2, "asymmetry": 0.65, "Vzz_axis": "at 90° to its shortest bond (to Co)", "isotope": "27Al", "quadrupole_coupling_size_MHz": 7.8, "highest_NQR_line_MHz": 2.19}}}, "structure": {"cell": {"a": 8.784, "b": 9.974, "c": 8.807}, "sites": [["Sc", "4c", 0, 0.1278, 0.25], ["Co", "8d", 0.25, 0.25, 0], ["Al", "8e", 0.225, 0, 0], ["Al", "8f", 0, 0.1522, 0.5969], ["Al", "8f", 0, 0.3743, 0.0517], ["Al", "8g", 0.1503, 0.6266, 0.25], ["Al", "8g", 0.227, 0.3609, 0.25]], "relaxed_in": "r²SCAN", "starting_structure": "a guess, made by putting other elements into a known structure and scaling its cell"}, "ground_state": {"method": "r²SCAN", "program": "dft", "energy_above_hull_meV_per_atom": 39, "magnetic_order": "none"}, "notes_on_the_results": {"notes": ["By Löwdin's projections, Al1's p orbital along the axis of Vzz holds 0.84 electrons, and the two across it 0.71 each on average; Al3's p orbital along the axis of Vzz holds 0.65 electrons, and the two across it 0.78 each on average; Al5's p orbital along the axis of Vzz holds 0.71 electrons, and the two across it 0.80 each on average. These counts move charge from anions to cations, so they compare only between sites with like neighbours, and to about 0.03 electron. In our tests an imbalance of under 0.2 electron followed the gradient poorly.", "At Sc and Co, a coarser mesh of k-points may change the gradient by up to a quarter, or by 0.04 × 10²¹ V/m² where it is small."]}, "run_times": {"this_property": ["r²SCAN single point with electric field gradients, 2 runs (26 atoms): 13 s (150 k-points) and 15 s (300 k-points) on 16 vCPUs (AMD EPYC).", "r²SCAN single point (26 atoms, 256 k-points): 23 s on 16 vCPUs (AMD EPYC).", "Together these used 14 vCPU-minutes."]}}